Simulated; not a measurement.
{"formula": "CrCu5Ga2", "space_group": "P4/mmm", "property": "electric field gradients and quadrupole couplings", "method": {"name": "r²SCAN", "program": "dft", "known_error": "In our tests on 74 crystals, none a known magnet or with a U, 83 quadrupole couplings lay typically 10% from the measured ones, but small ones can be far off, and in four salts with nearly degenerate d orbitals Fe's Mössbauer splittings were mostly 1.6 to 3 times too large."}, "notes": ["The gradients are for atoms at rest. Vzz is the tensor's principal value of largest size. A coupling is the size of eQVzz/h, for the isotope's tabulated quadrupole moment Q (Stone, IAEA, INDC(NDS)-0833, 2021). A site's number counts its element's sites in the structure's order.", "The remaining notes are on the crystal's structure and ground state.", "r²SCAN puts the magnetic metals Cr, Fe and Co too low in energy beside many of their compounds, so one that has been made can seem unstable, most of all where that element is among its competing phases.", "r²SCAN can give a metal moments that are too large, or that the real one lacks, and can choose the wrong order."], "caution": "Some of these results are doubtful; see the notes after them.", "structure": {"cell": {"a": 3.865, "c": 6.772}, "sites": [["Cr", "1a", 0, 0, 0], ["Cu", "1d", 0.5, 0.5, 0.5], ["Cu", "4i", 0, 0.5, 0.2606], ["Ga", "1b", 0, 0, 0.5], ["Ga", "1c", 0.5, 0.5, 0]], "relaxed_in": "r²SCAN", "starting_structure": "a calculated one from the Open Quantum Materials Database"}, "values": {"sites": {"Cr": {"Vzz_1e21_V_per_m2": 1.26, "asymmetry": 0.72, "isotope": "53Cr", "quadrupole_coupling_size_MHz": 4.58, "highest_NQR_line_MHz": 2.48}, "Cu1": {"Vzz_1e21_V_per_m2": 0.41, "asymmetry": 0.25, "Vzz_axis": "along c", "isotope": "63Cu", "quadrupole_coupling_size_MHz": 2.16, "highest_NQR_line_MHz": 1.09}, "Cu2": {"Vzz_1e21_V_per_m2": 1.4, "asymmetry": 0.61, "Vzz_axis": "along c", "isotope": "63Cu", "quadrupole_coupling_size_MHz": 7.44, "highest_NQR_line_MHz": 3.94}, "Ga1": {"Vzz_1e21_V_per_m2": -0.58, "asymmetry": 0.52, "isotope": "69Ga", "quadrupole_coupling_size_MHz": 2.38, "highest_NQR_line_MHz": 1.24}, "Ga2": {"Vzz_1e21_V_per_m2": 3.82, "asymmetry": 0.6, "isotope": "69Ga", "quadrupole_coupling_size_MHz": 15.8, "highest_NQR_line_MHz": 8.35}}}, "ground_state": {"method": "r²SCAN", "program": "dft", "energy_above_hull_meV_per_atom": 56, "magnetic_order": "antiferromagnetic"}, "notes_on_the_results": {"notes": ["At Cu1, a coarser mesh of k-points changes the gradient by 12%.", "By Löwdin's projections, Cu1's d orbitals hold 9.77 electrons, and dxy + dx²−y² − (dxz + dyz)/2 − dz² is −0.03, with z along the axis of Vzz; Cu2's d orbitals hold 9.74 electrons, and dxy + dx²−y² − (dxz + dyz)/2 − dz² is +0.02, with z along the axis of Vzz. These counts move charge from anions to cations, so they compare only between sites with like neighbours, and to about 0.03 electron. A positive imbalance makes Vzz more positive, but uneven p orbitals, which aren't counted, often outweigh it.", "At Cr, Ga1 and Ga2, a coarser mesh of k-points may change the gradient by up to a quarter, or by 0.04 × 10²¹ V/m² where it is small.", "The gradients are those of the magnetic state, whose order, uneven filling of the orbitals or slight distortion can give a site a gradient or an asymmetry that the structure's symmetry forbids. Where it makes a site's atoms differ, the largest is given. Vzz runs from +1.10 to +1.40 at Cu2. An NQR line leaves out the hyperfine field of that order, which would split it.", "The remaining notes are on the crystal's structure and ground state.", "The crystal's relaxation moved far from the starting structure.", "In its magnetic order, a distortion shifts atoms by up to 0.01 Å, which is averaged out in the structure that is given."]}, "run_times": {"this_property": ["r²SCAN single point with electric field gradients, 2 runs (16 atoms, spin-polarised): 32 s (450 k-points) and 33 s (924 k-points) on 16 vCPUs (AMD EPYC).", "r²SCAN single point (16 atoms, 450 k-points, spin-polarised): 43 s on 16 vCPUs (AMD EPYC).", "Together these used 29 vCPU-minutes."]}}